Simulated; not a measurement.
{"formula": "BeH2", "space_group": "Ibam", "property": "relaxed structure and ground state", "method": {"name": "optB88-vdW", "program": "VASP 6.6.1", "in_general": "The crystal is relaxed with density functional theory in VASP, a plane-wave PAW code, using optB88-vdW, a nonlocal van der Waals functional, with spin. DFT starts from a learned potential's guess (PET-MAD or PET-OMat) where that lies near the starting structure, and from the starting structure too where the guess goes far. A few collinear magnetic orders are tried wherever a moment survives, and the relaxation keeps the starting symmetry unless such an order lowers it. All this is at 0 K, for perfectly ordered crystals, without zero-point energy, spin–orbit coupling or a Hubbard U. VASP gives the energies, forces and stresses, and our own optimiser moves the atoms and the cell, with the stress corrected for the finite cutoff."}, "values": {"volume_Å3_per_atom": 7.88, "density_g_per_cm3": 0.78, "formation_energy_eV_per_atom": -0.163, "band_gap_eV": 5.78, "least_direct_gap_eV": 5.78, "magnetic_order": "none"}, "structure": {"cell": {"a": 4.115, "b": 9.015, "c": 7.643}, "sites": [["Be", "4a", 0, 0, 0.25], ["Be", "8j", 0.125, 0.1678, 0], ["H", "8j", 0.2178, 0.8087, 0], ["H", "16k", 0.2244, 0.0878, 0.1518]], "relaxed_in": "optB88-vdW", "starting_structure": "a measured one from the Crystallography Open Database", "before_relaxation": {"space_group": "Ibam", "cell": {"a": 4.16, "b": 9.082, "c": 7.707}, "sites": [["Be", "4a", 0, 0, 0.25], ["Be", "8j", 0.1253, 0.1699, 0], ["H", "8j", 0.2177, 0.8055, 0], ["H", "16k", 0.1949, 0.0895, 0.1515]]}}, "measured": ["Measured at an unlisted temperature: a = 4.160 Å, b = 9.082 Å and c = 7.707 Å (Smith et al., Solid State Communications 67, 491, 1988; COD 1540992). The relaxed volume is 2.6% smaller. In the measured cell, the relaxed fractional coordinates put every atom but H within 0.02 Å of its measured place, and every H within 0.13 Å. A measured place of H is often rough, above all where it was found with X-rays, which hardly see H and put it too near the atom that it is bonded to."], "notes_on_the_results": {"notes": ["Relaxed BeH₂: space group Ibam, 18 atoms in the primitive cell, 7.88 Å³ per atom, 0.78 g/cm³", "Neighbours: Be1 has 4 H at 1.43 Å [BeH₄ tetrahedron, angles 100 to 117°]. Be2 has 4 H at 1.43 Å [BeH₄ tetrahedron]. H1 has 2 Be at 1.43 Å (125° apart). H2 has 2 Be at 1.43 Å (121° apart). The shortest Be–Be distance is 2.49 Å.", "Formation energy: −0.163 eV per atom, from hcp Be (space group P6_3/mmc) and H₂ molecules.", "Magnetism: no moments survive from a start with parallel spins.", "Band gap (optB88-vdW): 5.78 eV, direct, at the zone-boundary point k = (0, 1, 0). Here k is in the reciprocal axes of the conventional cell."]}, "run_times": {"this_calculation": ["VASP, optB88-vdW single point, 2 runs (18 atoms): 18 s (45 k-points, spin-polarised, light settings) and 28 s (144 k-points) on 32 vCPUs (Intel Xeon).", "The learned potential PET-OMat, finite-difference Hessian to precondition DFT's relaxation (18 atoms): 10 s on 4 vCPUs (Intel Xeon).", "VASP, optB88-vdW relaxation (18 atoms, 45 k-points, 3 steps): 45 s on 32 vCPUs (Intel Xeon).", "VASP, optB88-vdW single point with band energies (18 atoms, 81 k-points, bands at 113 k-points): 56 s on 32 vCPUs (AMD EPYC).", "Together these used 79 vCPU-minutes."]}}